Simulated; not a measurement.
{"formula": "ZrPt3Al2", "space_group": "P6_3/mmc", "property": "surface energy and work function", "of": {"face": "(0 0 0 1)", "terminations": ["Pt, with Al at 0.95 Å beneath it as cut", "Al, with Pt at 0.67 Å beneath it as cut"]}, "method": {"name": "r²SCAN on a slab", "program": "dft", "known_error": "In our r²SCAN tests, work functions were 0.2 eV too low on average and up to 0.7 (37 faces of 16 crystals), and five elements' mean surface energies within 21% of measurement; compounds' are untested."}, "notes": ["The surface stress is rough: in our test on one face of a metal, it went from 0.8 to 1.9 N/m with the mesh and the thickness.", "The cut breaks 31.5 Pt–Al (2.57 to 2.65 Å), 18.9 Pt–Pt (2.95 Å) and 6.3 Zr–Pt (3.05 Å) bonds per nm², for the two new faces together.", "The slab's two sides differ, so its energy and stress are their means, and any pair of numbers is in the order of the terminations.", "The slab is bare and stoichiometric. A learned potential (PET-OMat) chose its cut and starting positions, from which r²SCAN relaxed it, with its middle held. A reconstruction may have been missed, and no other thickness was tried.", "The values leave out spin–orbit coupling."], "values": {"mean_surface_energy_J_per_m2": 1.91, "work_function_eV": [4.45, 4.62], "mean_tensile_surface_stress_averaged_over_directions_N_per_m": 2.0, "outer_atoms_move_out_from_slab_middle_A": [{"Pt": -0.32}, {"Al": -0.09}]}, "structure": {"cell": {"a": 4.28, "c": 12.212}, "sites": [["Zr", "2b", 0, 0, 0.25], ["Pt", "2a", 0, 0, 0], ["Pt", "4f", "1/3", "2/3", 0.1324], ["Al", "4f", "1/3", "2/3", 0.578]], "relaxed_in": "r²SCAN", "starting_structure": "a guess, made by putting other elements into another crystal's structure, and relaxing or resizing it with learned potentials", "slab": {"atoms": 12, "thickness_A": 12.2, "surface_cell": {"a": 4.28, "b": 4.28, "gamma": 120.0}}}, "ground_state": {"method": "r²SCAN", "program": "dft", "energy_above_hull_meV_per_atom": 18, "magnetic_order": "none"}, "notes_on_the_results": {"notes": ["Another cut of this face gives 1.78 J/m²."]}, "run_times": {"this_property": ["The learned potential PET-OMat, first guess at the structure, which DFT may not use (12 atoms): 10 s on 4 vCPUs (AMD EPYC).", "The learned potential PET-OMat, screening and relaxations of candidate slabs, 3 runs (at most 112 atoms): from 37 s (1 face) to 2.0 min (13 faces) on 16 vCPUs, summing to 3.4 min.", "r²SCAN relaxation in a fixed cell, 6 runs (cell with vacuum): from 18 s (12 atoms, 81 k-points, 4 steps) to 87 s (60 atoms, 18 k-points, 7 steps) on 16 vCPUs, summing to 4.3 min.", "r²SCAN single point, 8 runs: from 16 s (12 atoms, 1,170 k-points) to 1.9 min (24 atoms, 624 k-points) on 16 vCPUs, summing to 7.2 min.", "r²SCAN single point, 2 runs (12 atoms): 43 s (1,014 k-points) and 44 s (169 k-points, cell with vacuum) on 4 vCPUs (Intel Xeon).", "Together these used 4.1 vCPU-hours.", "These runs were for 6 cuts of its faces together."]}}